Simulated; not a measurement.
{"formula": "As2TeSe2", "space_group": "R3m", "property": "Bader charges", "method": {"name": "r²SCAN+rVV10, with Bader's analysis of the density", "program": "our DFT code", "known_error": "In our tests on over 100 crystals, our DFT code's and VASP's mean charges of an element differed by 0.01 e in the median, and by about 0.3 e at most, in perchlorates, where our DFT code's match a calculation with all the electrons."}, "notes": ["Sites are numbered by element in the order of the structure's list, and are given only where an element's atoms differ by 0.05 e or more.", "A Bader charge is not an oxidation state: in a salt it's usually smaller, and in an alloy it also counts how the atoms share the space.", "Our own script averages the atoms' charges, and gives any maximum of the density on a bond between two like atoms of a non-metal or metalloid to those atoms.", "The values leave out spin–orbit coupling.", "The remaining notes are on the crystal's structure and ground state.", "Without spin–orbit coupling, a narrow gap in r²SCAN+rVV10 of a compound of Sb, Te, Hg or Tl can be too wide as well as too narrow.", "With spin–orbit coupling a gap in r²SCAN+rVV10 is usually too narrow, so it needn't be nearer the real one than the gap without."], "values": {"mean_charges_e": {"As": 0.47, "Te": -0.03, "Se": -0.45}, "charges_of_unlike_sites_e": {"As1": 0.32, "As2": 0.62, "Se1": -0.49, "Se2": -0.41}, "mean_basin_volumes_Å3": {"As": 18.5, "Te": 33.4, "Se": 26.7}}, "structure": {"cell": {"a": 3.866, "c": 28.67}, "sites": [["As", "3a", 0, 0, 0], ["As", "3a", 0, 0, 0.214], ["Te", "3a", 0, 0, 0.3909], ["Se", "3a", 0, 0, 0.6059], ["Se", "3a", 0, 0, 0.8313]], "relaxed_in": "r²SCAN+rVV10", "starting_structure": "a calculated one from the Alexandria database"}, "ground_state": {"method": "r²SCAN+rVV10", "program": "our DFT code", "energy_above_hull_meV_per_atom": 21, "magnetic_order": "none"}, "run_times": {"this_property": ["Our DFT code, r²SCAN+rVV10 single point with Bader charges (5 atoms, 432 k-points): 15 s on 4 vCPUs (AMD EPYC)."]}}